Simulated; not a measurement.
{"formula": "AgGaS2", "space_group": "I-42d", "property": "point defect", "of": {"defect": "interstitial Ga"}, "method": {"name": "r²SCAN supercell at one k-point, searched from several starting structures in PBEsol, corrected for its size, and set against HSE06's band edges, with the energies of the states that are stable or nearly so from a larger supercell of 96 atoms", "program": "VASP 6.6.1, with our DFT code for the band edges and the permittivity, and pydefect 0.10.1 for the correction", "known_error": "This sort of defect wasn't checked systematically, but donors' levels deeper than 0.1 eV were 0.4 eV from measured ones on average, and anion vacancies' 0.6 eV; formation energies were 0.5 eV off for Schottky and Frenkel pairs, nearly all in halides, and a like calculation of neutral oxygen vacancies was 0.8 eV off; those tests had no larger supercell."}, "notes": ["Charges from +3 to +1 were calculated, in a supercell of 48 atoms whose images lie 10.5 Å apart. There, at one mean-value k-point, away from Γ, VASP relaxed 42 defect structures with PBEsol, and then, with r²SCAN, the best at each charge that the defect held. A relaxation stops, often at its first step in the second functional, once it is predicted to gain under 4 meV more in the first or 8 meV in the second, and that gain is counted. One that runs out of steps may have up to 50 meV left. The size correction (after Kumagai and Oba) uses a static permittivity of 9.0 to 9.1 by axis.", "The remaining notes are on the crystal's structure and ground state.", "r²SCAN puts Cu's and Ag's filled d levels too high, so such a compound's gap is typically 0.6 to 1.1 eV too narrow, and can close."], "caution": "Some of these results are doubtful; see the notes after them.", "values": {"host_band_gap_eV": 2.25, "stable_charges": [3, 1], "further_charges_may_be_stable": true, "transition_levels": [{"charges": "+3/+1", "above_valence_band_eV": 0.85, "below_conduction_band_eV": 1.4}], "formation_energy_with_fermi_level_at_valence_band_top_eV": {"+3": -0.53, "+2": 0.64, "+1": 1.17}, "formation_energy_with_fermi_level_in_mid_gap_eV": 2.3, "growth_for_these_energies": {"favours_the_defect": "most", "chemical_potentials_from_elements_at_0_K_eV": {"Ga": -0.57}, "in_equilibrium_with": ["elemental Ag", "solid GaS from the Materials Project"]}, "opposite_growth": {"chemical_potentials_from_elements_at_0_K_eV": {"Ga": -2.29}, "in_equilibrium_with": ["solid AgS₂ (structure by analogy)"], "adds_to_formation_energy_eV": 1.72}}, "structure": {"cell": {"a": 5.756, "c": 10.392}, "sites": [["Ag", "4a", 0, 0, 0], ["Ga", "4b", 0, 0, 0.5], ["S", "8d", 0.2893, 0.25, 0.125]], "relaxed_in": "r²SCAN", "starting_structure": "a calculated one from the Materials Project"}, "ground_state": {"method": "r²SCAN", "program": "our DFT code", "energy_above_hull_meV_per_atom": 0, "magnetic_order": "none"}, "notes_on_the_results": {"notes": ["Aligned by the mean electrostatic potential, HSE06's valence-band top lies 0.49 eV below r²SCAN's, and its conduction-band bottom 0.22 eV above r²SCAN's, whose gap is 1.54 eV with the supercell's settings. Unless it is said below, a deep level stays put while those edges move, so its depth changes by that edge's shift.", "With r²SCAN, VASP also relaxed the states that are stable or nearly so in a larger supercell, of 96 atoms whose images lie 13.2 Å apart, and corrected them likewise. That changed their energies by −0.12 eV at +3, −0.04 eV at +2 and −0.05 eV at +1. The results include those changes, while the structures, the relaxation that follows a capture and any other state's energy are the first cell's. Counting from the valence-band top, the first cell alone gave (+3/+1) at 0.82 eV; (+1/0) shallow, about 0.032 eV from the conduction-band bottom by a hydrogen-like model. Not all of that is settled.", "The level (+3/+1) takes more than one electron at once (negative U), and there the charge +2 lies 0.31 eV higher.", "At a charge of +3, it has 4 S at 2.34 Å, and one Ag atom has moved 4.0 Å away from it. At a charge of +1, it has 2 S at 2.50 to 2.62 Å, 2 Ag at 2.58 to 2.65 Å and 2 Ga at 2.87 to 2.94 Å, and one Ag atom has moved 1.2 Å away from it.", "From its element at 0 K, whatever else that would form, it costs 0.57 eV less.", "No figures are given for its capture of a hole at a charge of +2, since the larger supercell changed the energies of the two charges, but the atoms' relaxation between them was calculated only in the smaller one.", "No run was made at a negative charge, since the search stops where PBEsol shows no level of the defect's own for more electrons, so such a state isn't ruled out. At charges of +3 and +1, eight of the structures began with this Ga exchanged with a nearby Ag. Low-lying results were relaxed at neighbouring charges too. The promising ones were relaxed with r²SCAN too, and were to count only where they lay over 0.05 eV below the best other structure. In VASP's runs with r²SCAN, in the first supercell, those led to a lower structure than the rest of the search did, by 0.57 eV at +3 and 0.12 eV at +2. At +3 this Ga has taken the place of one Ag, and lies 0.03 Å from that site. So the defect is there really Ga on Ag's site, with an interstitial Ag 3.96 Å away. At +3 that Ag has 4 S at 2.54 to 2.83 Å, 2 Ag at 2.70 to 2.83 Å and 1 Ga at 2.87 Å. At +2 this Ga shares a site with one Ag, 2.54 Å away. No barrier between the forms was calculated, so a higher one may persist, with other levels. Not every stable charge has that form, and a level between two forms holds only in equilibrium, since the atoms have to change places. At +1 two structures with this Ga sharing Ag's site are about equally low, so which of them the defect takes is uncertain. Once this Ga has the site of one Ag, and that atom lies about 4.3 Å away or more, the two are taken as separate defects, and aren't counted here. Those may together cost less.", "No charge more negative than +1 was calculated. The defect may rearrange again to take more carriers, so which of those are stable isn't known.", "These numbers aren't settled, and are only for information. With the Fermi level at the valence-band top, the formation energy came out at 3.39 eV at a charge of 0. Counted from the valence-band top, the runs put the level (+1/0) at 2.22 eV.", "With the Fermi level less than 0.18 eV above the valence-band top its energy is below zero, so it would form until it had pushed the Fermi level back.", "The size correction reaches 2.2 eV in the first supercell, so the energy at a charge of +3 is less sure. Each charge's spin was chosen in PBEsol, at a k-point that splits degenerate levels, so a higher one may be the true one. Only its likeliest places were calculated, so a lower one may have been missed. Only the nearest neighbours are listed, so longer bonds may be left out.", "The remaining notes are on the crystal's structure and ground state.", "The crystal's relaxation began in space group Cc with 8 atoms in the primitive cell, and ended within 0.03 Å of the higher symmetry of space group I-42d."]}, "run_times": {"this_property": ["Our DFT code, r²SCAN single point, 2 runs (8 atoms): 5 s (60 k-points) and 11 s (245 k-points) on 4 vCPUs (AMD EPYC).", "Our DFT code, HSE06 single point with band energies (8 atoms, 60 k-points, bands at 5 k-points): 75 s on 16 vCPUs (AMD EPYC).", "Our DFT code, r²SCAN single point with band energies (8 atoms, 5×5×5 k-mesh, bands at 4 k-points): 12 s on 4 vCPUs (AMD EPYC).", "Our DFT code, r²SCAN DFPT Γ-point phonons, permittivity and Born charges with their ground state (8 atoms, 100 k-points, further k-points of its own for the field's response): 51 s on 16 vCPUs (AMD EPYC).", "pydefect, finite-size charge corrections, 53 runs: 1 to 6 s each on 4 vCPUs, summing to 2.4 min.", "Its runs, timed or not, include those on the perfect crystal, and any on an element, but not those behind its hull of competing phases."]}}